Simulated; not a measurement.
{"formula": "K2CdAu4S4", "space_group": "Ibam", "property": "effective masses", "method": {"name": "r²SCAN without spin–orbit coupling or phonons, as the bare bands' conductivity masses, averaged over each edge's carriers at 300 K", "program": "The DFT code and BoltzTraP2 26.3.1", "known_error": "In our tests against HSE06 with spin–orbit coupling, r²SCAN's mean masses were 8% off for the electrons of 12 semiconductors and 13% off for the holes of nine, which were mostly too light."}, "notes": ["A carrier's mass is the harmonic mean over directions.", "The distance to the next band is the least at one k-point, among the states within 0.1 eV of the edge.", "Spin–orbit coupling on its heavy atoms can change the masses markedly.", "Coordinates of k are in the reciprocal axes of the conventional cell.", "The remaining notes are on the crystal's structure and ground state.", "The gap in r²SCAN is typically 20 to 30% too narrow, by our tests.", "With spin–orbit coupling a gap in r²SCAN is usually too narrow, so it needn't be nearer the real one than the gap without."], "caution": "The crystal's structure or ground state is in some doubt; see the notes after the results.", "values": {"electron_mass_mₑ": 0.46, "electron_masses_by_direction_mₑ": {"along a": 0.32, "along c": 0.37, "along b": 1.6}, "electron_density_of_states_mass_mₑ": 0.56, "effective_density_of_conduction_states_at_300_K_per_cm3": 1e+19, "conduction_bottom_at": "zone-boundary point k = (0, 0, 1)", "distance_to_the_next_conduction_band_eV": 0.3, "hole_mass_mₑ": 1.5, "hole_masses_by_direction_mₑ": {"along c": 1.2, "along a": 1.4, "along b": 2.3}, "hole_density_of_states_mass_mₑ": 3.4, "effective_density_of_valence_states_at_300_K_per_cm3": 1.6e+20, "valence_top_at": "zone-boundary point k = (0.5, 0.5, 0)", "distance_to_the_next_valence_band_eV": 0.04}, "structure": {"cell": {"a": 7.027, "b": 10.628, "c": 14.737}, "sites": [["K", "8j", 0.1632, 0.152, 0], ["Cd", "4a", 0, 0, 0.25], ["Au", "8e", 0.25, 0.25, 0.25], ["Au", "8i", 0, 0.5, 0.1363], ["S", "16k", 0.2177, 0.1117, 0.3703]], "relaxed_in": "r²SCAN", "starting_structure": "a measured one from the Crystallography Open Database"}, "ground_state": {"method": "r²SCAN", "program": "dft", "energy_above_hull_meV_per_atom": 0, "magnetic_order": "none"}, "notes_on_the_results": {"notes": ["The remaining notes are on the crystal's structure and ground state.", "The ground state's band edges weren't searched for again with spin–orbit coupling, so its gap with that may be too wide."]}, "run_times": {"this_property": ["r²SCAN single point with band energies, 6 runs (22 atoms, 24 k-points): from 12 s (bands at 24 k-points) to 86 s (bands at 320 k-points) on 16 vCPUs (AMD EPYC), summing to 4.7 min.", "r²SCAN single point with band energies (22 atoms, 24 k-points, bands at 1 k-point): 16 s on 4 vCPUs (AMD EPYC).", "BoltzTraP2, band interpolation and Boltzmann transport (22 atoms, 7 bands, 526 irreducible k-points): 13 s on 4 vCPUs (AMD EPYC).", "Together these used 77 vCPU-minutes."]}}